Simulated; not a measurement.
{"formula": "AgZn2F6", "space_group": "C2/m", "property": "electric field gradients and quadrupole couplings", "method": {"name": "r²SCAN", "program": "dft", "known_error": "In our tests on 74 crystals, none a known magnet or with a U, 83 quadrupole couplings lay typically 10% from the measured ones, but small ones can be far off, and in four salts with nearly degenerate d orbitals Fe's Mössbauer splittings were mostly 1.6 to 3 times too large."}, "notes": ["The gradients are for atoms at rest. Vzz is the tensor's principal value of largest size. A coupling is the size of eQVzz/h, for the isotope's tabulated quadrupole moment Q (Stone, IAEA, INDC(NDS)-0833, 2021). A site's number counts its element's sites in the structure's order.", "The gradients are those of the magnetic state, whose order, uneven filling of the orbitals or slight distortion can give a site a gradient or an asymmetry that the structure's symmetry forbids. Where it makes a site's atoms differ, the largest is given. An NQR line leaves out the hyperfine field of that order, which would split it.", "The remaining notes are on the crystal's structure and ground state.", "r²SCAN can choose the wrong magnetic order, or give one to a crystal that really has none."], "caution": "The crystal's structure or ground state is in some doubt; see the notes after the results.", "structure": {"cell": {"a": 5.216, "b": 9.223, "c": 4.712, "beta": 93.6}, "sites": [["Ag", "2a", 0, 0, 0], ["Zn", "4h", 0, 0.3301, 0.5], ["F", "4i", 0.3361, 0, 0.2677], ["F", "8j", 0.1916, 0.1751, 0.7278]], "relaxed_in": "r²SCAN", "starting_structure": "a calculated one from the Alexandria database"}, "values": {"sites": {"Ag": {"Vzz_1e21_V_per_m2": 25.1, "asymmetry": 0.03}, "Zn": {"Vzz_1e21_V_per_m2": -2.46, "asymmetry": 0.41, "Vzz_axis": "at 12° to its shortest bond (to F)", "isotope": "67Zn", "quadrupole_coupling_size_MHz": 7.24, "highest_NQR_line_MHz": 2.11}, "F1": {"Vzz_1e21_V_per_m2": 11.8, "asymmetry": 0.79}, "F2": {"Vzz_1e21_V_per_m2": -8.21, "asymmetry": 0.4}}}, "ground_state": {"method": "r²SCAN", "program": "dft", "energy_above_hull_meV_per_atom": 44, "magnetic_order": "antiferromagnetic"}, "notes_on_the_results": {"notes": ["The remaining notes are on the crystal's structure and ground state.", "The crystal's relaxation began in space group P-31m with 9 atoms in the primitive cell, and didn't keep that symmetry.", "Against the structure on which the magnetic orders were first compared, the lowest one's relaxation strains the crystal by up to 3.6% and shifts atoms by up to 0.08 Å.", "Without a U, the gap in r²SCAN of a compound with moments on an open d shell can be several times too narrow."]}, "run_times": {"this_property": ["r²SCAN single point with electric field gradients (18 atoms, 768 k-points, spin-polarised): 62 s on 16 vCPUs (AMD EPYC)."]}}